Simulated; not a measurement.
{"formula": "CsB7O10(OH)2", "space_group": "C2/c", "property": "relaxed structure and formation energy", "method": {"name": "r²SCAN", "program": "dft", "known_error": "On oxides and halides in our tests, it missed measured formation enthalpies by 0.07 eV per atom and volumes by 1% on average. Its competing phases and elements may have used any of our builds. Put on one zero, their energies agreed within 0.13 meV per atom in nine of ten, but about one magnetic run in fifty ended in another state."}, "notes": ["The hull is built from a list of measured and predicted phases of these elements, in the same method. Most of those were relaxed by a learned potential and then loosely by DFT, which in a few left the potential's cell as it was.", "A label such as B1 counts that element's sites, in the structure's order.", "The formation energy is relative to bcc Cs, H₂ molecules, α-rhombohedral B and O₂ molecules.", "Our list of phases has no other structure of this formula, so none was compared.", "The gap in r²SCAN is typically 20 to 30% too narrow, by our tests."], "values": {"formation_energy_eV_per_atom": -2.386, "energy_above_hull_meV_per_atom": 0, "cohesive_energy_eV_per_atom": 6.15, "band_gap_eV": 6.56, "gap_is_direct": false, "least_direct_gap_eV": 6.57, "density_g_per_cm3": 2.58, "volume_Å3_per_atom": 11.76, "magnetic_order": "none", "dimensions_of_bonding": 3, "is_polar": false, "nearest_neighbours_Å": {"H–O": 0.98, "B–O": 1.34, "Cs–O": 3.23}, "neighbours": {"Cs": "12 O at 3.23 to 3.51 Å", "H": "1 O at 0.98 Å, facing 1 O at 1.87 Å (O–H···O 162°)", "B1": "4 O (2 at 1.46 and 2 at 1.49 Å)", "B2, B3 and B4": "3 O at 1.34 to 1.39 Å", "O1, O2, O3, O5 and O6": "2 B at 1.34 to 1.49 Å (119 to 134° apart) and 1 Cs at 3.25 to 3.51 Å", "O4": "1 H at 0.98 Å, 1 B at 1.36 Å and 1 Cs at 3.23 Å"}, "shortest_distances_of_other_pairs_Å": {"Cs–B": 3.78}, "lowest_mixture_of_other_formulas": [{"formula": "Cs2B10O14(OH)4·H2O", "space_group": "P-1", "share_of_atoms": 0.561, "formation_energy_eV_per_atom": -2.235, "structure_is_by_analogy": true}, {"formula": "B2O3", "space_group": "P3_121", "share_of_atoms": 0.227, "formation_energy_eV_per_atom": -2.544, "structure_is_from": "the Materials Project"}, {"formula": "CsB5O8", "space_group": "Pbca", "share_of_atoms": 0.212, "formation_energy_eV_per_atom": -2.592, "structure_is_from": "the Materials Project"}], "energy_above_that_mixture_meV_per_atom": -5}, "measured": ["Measured at 296 K: a = 9.083 Å, b = 9.585 Å, c = 11.938 Å and β = 97.94° (Miao et al., Dalton Transactions, 2019; COD 7703062). The relaxed volume is 0.5% larger. In the measured cell, the relaxed fractional coordinates put every atom but H within 0.08 Å of its measured place, and every H within 0.19 Å. A measured place of H is often rough, above all where it was found with X-rays, which hardly see H and put it too near the atom that it is bonded to.", "Measured: volume 11.70 Å³/atom (296 K, diffraction)."], "structure": {"cell": {"a": 9.111, "b": 9.582, "c": 11.967, "beta": 97.97}, "sites": [["Cs", "4e", 0, 0.1874, 0.25], ["H", "8f", 0.1438, 0.4619, 0.8083], ["B", "4e", 0, 0.7785, 0.25], ["B", "8f", 0.078, 0.1631, 0.9485], ["B", "8f", 0.1096, 0.3359, 0.5952], ["B", "8f", 0.2241, 0.4976, 0.4659], ["O", "8f", 0.0136, 0.2648, 0.5155], ["O", "8f", 0.0767, 0.134, 0.8389], ["O", "8f", 0.1109, 0.3135, 0.7069], ["O", "8f", 0.1321, 0.4718, 0.3686], ["O", "8f", 0.1665, 0.0967, 0.0351], ["O", "8f", 0.212, 0.4269, 0.5632]], "relaxed_in": "r²SCAN", "before_relaxation": {"source": "a measured one from the Crystallography Open Database", "space_group": "C2/c", "cell": {"a": 9.083, "b": 9.585, "c": 11.938, "beta": 97.94}, "sites": [["Cs", "4e", 0, 0.1866, 0.25], ["H", "8f", 0.154, 0.476, 0.817], ["B", "4e", 0, 0.7787, 0.25], ["B", "8f", 0.0777, 0.1619, 0.9482], ["B", "8f", 0.1097, 0.3345, 0.5956], ["B", "8f", 0.2261, 0.4949, 0.4655], ["O", "8f", 0.0136, 0.2637, 0.5154], ["O", "8f", 0.0773, 0.1336, 0.8388], ["O", "8f", 0.1112, 0.3131, 0.7065], ["O", "8f", 0.1373, 0.4653, 0.3687], ["O", "8f", 0.1655, 0.0953, 0.0349], ["O", "8f", 0.2122, 0.4262, 0.5635]]}}, "notes_on_the_results": {"notes": ["DFT reaches this structure both by itself and after a learned potential has taken the relaxation's first steps. No distortion of lower symmetry was looked for, except any that an order of spins or orbitals brings, so the crystal may be unstable against one.", "Through its 4 O, B1 shares corners with 4 B (B–O–B 122°). Through their 3 O, B2 and B3 each share corners with 3 B (B–O–B 119 to 134°). Through its 3 O, B4 shares corners with 2 B (B–O–B 131 to 134°). That count leaves out Cs.", "The relaxed crystal is itself among the listed phases, and the Materials Project or the COD lists a sample in its space group.", "No moments survive from a start with parallel spins.", "The band gap is indirect, from a point near k = (0, 0.33, 0) to Γ. At their nearest, the two edges' k-points lie 0.22 Å⁻¹ apart. The least direct gap lies at Γ. Here k is in the reciprocal axes of the conventional cell."]}, "run_times": {"relaxation_and_ground_state": ["The learned potential PET-MAD, first guess at the structure, which DFT may not use (44 atoms): 21 s on 4 vCPUs (AMD EPYC).", "r²SCAN single point, 3 runs (44 atoms): from 9 s (18 k-points, spin-polarised) to 19 s (96 k-points) on 16 vCPUs (AMD EPYC), summing to 41 s.", "r²SCAN relaxation, 2 runs (44 atoms, 7 steps): 11 s (16 k-points) and 17 s (18 k-points) on 16 vCPUs (AMD EPYC).", "r²SCAN single point with band energies, 2 runs (44 atoms, 18 k-points): 11 s (bands at 14 k-points) and 20 s (bands at 52 k-points) on 16 vCPUs (AMD EPYC).", "Together these used 28 vCPU-minutes."]}}